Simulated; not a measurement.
{"formula": "K2Zr(IO3)6", "space_group": "R-3", "property": "dielectric response", "method": {"name": "r²SCAN perturbation theory, at 0 K", "program": "dft", "known_error": "In our tests against measurements, in r²SCAN, electronic permittivities under 5, in transition metals' compounds, were typically 10% off (4 crystals), and static ones under 20 were 4% off (85, mostly measured at room temperature)."}, "notes": ["The indices and the reflectance, at normal incidence, hold well below the gap and above the vibrations, and the polarisability is by Clausius and Mossotti's relation. A single permittivity is a mean over directions, and the single index and the reflectance follow from the mean electronic permittivity. The principal indices are listed lowest first, and the birefringence is their spread.", "Tensors have x along a and y in the plane of a and b, and a Born tensor is that of the atom at its site's listed position, with a row for each direction of the field. An element's sites are numbered in the structure's order.", "The listed frequencies are harmonic, at Γ and transverse, with each degenerate set given once. Stability away from Γ wasn't calculated.", "The values leave out spin–orbit coupling.", "The remaining notes are on the crystal's structure and ground state.", "The gap in r²SCAN is typically 20 to 30% too narrow, by our tests."], "structure": {"cell": {"a": 11.453, "c": 11.488}, "sites": [["K", "6c", 0, 0, 0.3277], ["Zr", "3a", 0, 0, 0], ["I", "18f", 0.0094, 0.3936, 0.7814], ["O", "18f", 0.0498, 0.5772, 0.3555], ["O", "18f", 0.0538, 0.1625, 0.1115], ["O", "18f", 0.0738, 0.552, 0.1166]], "relaxed_in": "r²SCAN", "starting_structure": "a calculated one from the Materials Cloud three-dimensional crystals database, as copied in the data set Massive Atomic Diversity"}, "values": {"static_permittivity": 15.0, "electronic_permittivity": 3.82, "ionic_permittivity": 11.1, "refractive_index": 1.95, "principal_refractive_indices": [1.952, 1.952, 1.957], "birefringence": 0.005, "reflectance_below_the_gap": 0.104, "electronic_polarisability_Å3_per_formula_unit": 50.3, "static_permittivity_tensor": [[14.8, 0, 0], [0, 14.8, 0], [0, 0, 15.3]], "electronic_permittivity_tensor": [[3.81, 0, 0], [0, 3.81, 0], [0, 0, 3.83]], "born_charges_e": [{"site": "K", "mean": 1.3, "tensor": [[1.35, 0, 0], [0, 1.35, 0], [0, 0, 1.18]]}, {"site": "Zr", "mean": 6.42, "tensor": [[6.99, -0.41, 0], [0.41, 6.99, 0], [0, 0, 5.3]]}, {"site": "I", "mean": 4.22, "tensor": [[3.91, 1.42, -0.16], [1.09, 4.38, 0.36], [-0.02, -0.83, 4.37]]}, {"site": "O1", "mean": -1.64, "tensor": [[-1.0, 0.06, -0.25], [-0.08, -1.29, -0.51], [-0.58, 0.32, -2.64]]}, {"site": "O2", "mean": -2.27, "tensor": [[-1.4, 0.66, 0.29], [1.33, -3.87, -1.15], [0.39, -0.83, -1.52]]}, {"site": "O3", "mean": -1.81, "tensor": [[-1.93, 1.06, 0.59], [0.73, -2.02, -0.37], [0.83, -0.54, -1.49]]}], "infrared_active_frequencies_cm-1": [64, 79, 90, 101, 104, 117, 118, 134, 162, 177, 198, 219, 272, 286, 315, 324, 362, 385, 406, 429, 656, 674, 737, 749, 793, 801], "permittivity_that_each_adds": [2.67, 2.43, 0.0, 0.15, 0.56, 0.59, 0.04, 0.23, 1.09, 0.04, 0.0, 0.33, 0.04, 0.81, 0.09, 0.18, 0.3, 0.18, 0.18, 0.08, 0.78, 0.05, 0.28, 0.03, 0.01, 0.0], "other_optical_frequencies_cm-1": [53, 71, 89, 90, 108, 112, 120, 133, 150, 171, 190, 211, 249, 261, 317, 348, 353, 361, 412, 417, 673, 738, 753, 758, 821, 854], "highest_polar_longitudinal_frequency_cm-1": 830}, "ground_state": {"method": "r²SCAN", "program": "dft", "energy_above_hull_meV_per_atom": 0, "magnetic_order": "none"}, "notes_on_the_results": {"notes": ["Of the 11.1 that the ions add to the mean permittivity, 2.67 comes from the vibration at 64 cm⁻¹ (kinetic energy 52% O, 26% K and 12% Zr), 2.43 from that at 79 cm⁻¹ (59% I, 21% O and 17% K) and 1.09 from that at 162 cm⁻¹ (80% O). The polar vibrations' mean frequency, weighted by what each adds and taken over inverse squares, is 95 cm⁻¹.", "The lowest optical vibration's kinetic energy is 67% I and 33% O, and the highest one's 95% O.", "The structure's symmetry forbids piezoelectricity."]}, "run_times": {"this_property": ["r²SCAN DFPT Γ-point phonons, permittivity and Born charges with their ground state (27 atoms, 3×3×3 k-mesh, further k-points of its own for the field's response): 70 s on 16 vCPUs (Intel Xeon)."]}}